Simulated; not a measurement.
{"formula": "CeFe2Br8", "space_group": "C2/m", "property": "a calculation that gave no result", "of": {"calculation": "a fit to the energies of spin orders", "settings": {"transition": "Néel"}}, "method": {"name": "a fit to the energies of spin orders, for the crystal as relaxed in r²SCAN+U+rVV10 (U = 2.5 eV on Fe)", "program": "The DFT code for the ground state"}, "notes": ["The remaining notes are on the crystal's structure and ground state.", "r²SCAN leaves the 4f electron of trivalent Ce at the Fermi level, which can make an insulator a metal. A partly filled 4f shell has several states in r²SCAN, and a calculation can end in one that is up to 0.1 eV per atom above the lowest.", "Beside the open 4f shell of trivalent Ce, Eu or Yb, the gap in r²SCAN+U+rVV10 usually opens at the 4f levels, and was 4 to 8 times too narrow in our tests on five oxides.", "r²SCAN+U+rVV10 can choose the wrong magnetic order, or give one to a crystal that really has none."], "caution": "The crystal's structure or ground state is in some doubt; see the notes after the results.", "structure": {"cell": {"a": 13.714, "b": 7.885, "c": 6.492, "beta": 91.27}, "sites": [["Ce", "2a", 0, 0, 0], ["Fe", "4i", 0.1812, 0, 0.6243], ["Br", "4i", 0.1748, 0, 0.2419], ["Br", "4i", 0.342, 0, 0.745], ["Br", "8j", 0.0834, 0.2451, 0.7443]], "relaxed_in": "r²SCAN+U+rVV10 (U = 2.5 eV on Fe)", "starting_structure": "a calculated one from the Alexandria database"}, "ground_state": {"method": "r²SCAN+U+rVV10", "program": "dft", "energy_above_hull_meV_per_atom": 106, "magnetic_order": "antiferromagnetic"}, "notes_on_the_results": {"notes": ["The calculation in r²SCAN+U+rVV10 (U = 2.5 eV on Fe) gave no ordering temperature. The couplings were to be fitted to the energies of collinear orders. 14 runs were made, in cells of up to 22 atoms, of which 10 are left out, for moments that changed their sizes or directions. The k-meshes have 30 to 50 points. That leaves too few to fix the couplings, so there are no values. Spins that turn over or change size with their order don't follow a Heisenberg model.", "The remaining notes are on the crystal's structure and ground state.", "The crystal's relaxation moved far from the starting structure."]}, "run_times": {"this_calculation": ["r²SCAN+U+rVV10 single point, 14 runs (spin-polarised): from 63 s (11 atoms, 50 k-points) to 6.0 min (22 atoms, 36 k-points) on 16 vCPUs (Intel Xeon), summing to 35 min."]}}